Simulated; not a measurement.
{"material": "CoAl on β-Ga₂O₃(010)", "family": "contacts to zinc oxide and gallium oxide", "design": {"semiconductor": "beta-Ga2O3", "face": "(010)", "contact": "CoAl"}, "name": "CoAl on β-Ga₂O₃(010)", "semiconductor": "beta-Ga2O3", "semiconductor_face": "(010)", "contact": "CoAl", "contact_structure": "CsCl type", "contact_space_group": "Pm-3m", "spin": "none, so any magnetic order is left out", "terminating_element": null, "segregated_element": null, "method": "Periodic cells of alternating semiconductor and contact, each with two interfaces and its own orientation of the contact, which takes the strain. The learned potential PET-MAD chose each cell's endings and arrangement. The DFT code then relaxed all but the semiconductor's middle in r²SCAN (PAW, 480 eV). A barrier joins r²SCAN's Fermi level to the bulk's HSE06 band edges through the electrostatic potential in that middle. It and the interface energy are means of the cell's two interfaces. The interface energy is against the bulk semiconductor and the strained contact, whose strain energy is the learned potential's, at the chemical potentials given, which are in the middle of any range that is left free, and against the pure element for any added atoms. That with no reservoir has each cell at the potentials that favour it least, of those that the two crystals allow. A relaxation has settled once its forces are under 0.12 eV/Å and the next step promises under 0.03 eV, or once they are under 0.35 eV/Å and two steps have gained under 0.03 eV.", "check_against_measurements": {"summary": "This method failed its comparison with measurements on such contacts. Against published electron barriers of 28 contacts on ZnO and β-Ga₂O₃, it was 0.57 eV off (root mean square), and 0.28 eV too low on average. The difference between two contacts was 0.75 eV off, which is worse than the 0.25 eV of predicting none, as it makes barriers vary with the metal far more than measured ones do. Compounds and interface energies are unchecked. That comparison came before the search was made to favour stoichiometric faces, and a rerun of most of its cases was still worse than predicting none. The calculated gaps of ZnO and β-Ga₂O₃ are only 2.50 and 4.19 eV, against a measured 3.35 (as quoted in Allen's thesis, University of Canterbury, 2008) and 4.88 (as quoted by Mock et al., Physical Review B 96, 245205, 2017), so hole barriers are probably too low. So these values are this method's, and aren't known to be a real contact's.", "properties": {}}, "notes": ["every interface is clean and at 0 K; the search lets the outer 3 to 4 Å of each crystal mix, which for a reactive metal can take up most or all of the contact, as that may be only 11 Å thick", "the search is short and can miss the lowest arrangement, and the barriers have no image lowering or band bending", "the k-mesh is shifted to leave out the zone's centre, so states at a band's very edge aren't sampled; a negative barrier means that the Fermi level lies in the band, and its size is rough", "in choosing the cells, any more or less O than a stoichiometric face has was priced at whichever end of the semiconductor's range of chemical potentials favours it least"], "caution": "Some of these results are doubtful; see the notes after them.", "electron_barrier_eV": 0.21, "hole_barrier_eV": 3.98, "hse06_band_gap_eV": 4.19, "interface_energy_J_per_m2": 1.04, "interface_energy_with_no_reservoir_J_per_m2": 1.71, "values_are": "means over the cells", "cells_without_a_result": 0, "barrier_standard_error_eV": 0.39, "barrier_standard_error_is": "from the difference between a cell's two interfaces", "chemical_potentials_against_the_elements_eV": {"Ga": -2.61, "O": -1.74, "Co": -0.54, "Al": -0.54}, "cells": [{"contact_face": "(110)", "contact_strains_percent": [2.8, -0.7], "area_angstrom2": 69.1, "formula": "Al43Co36Ga64O97", "electron_barrier_eV": 0.35, "hole_barrier_eV": 3.84, "interface_energy_J_per_m2": 1.07, "rough_electron_barriers_at_the_semiconductors_upper_and_lower_faces_from_the_field_in_its_middle_eV": [1.12, -0.42], "k_mesh": [6, 2, 1], "largest_force_eV_per_angstrom": 0.088, "relaxation_settled": true, "thickest_mixed_layer_angstrom": 0.6, "contact_atoms": 79, "contact_atoms_over_3.6_angstrom_from_the_semiconductors": 53, "structure_from_the_learned_potential": {"lattice_angstrom": [[5.808, 0.0, 0.0], [2.884, 11.902, 0.0], [1.523, 5.891, 38.733]], "species": ["Al", "Al", "Co", "Co", "Al", "Al", "Al", "Co", "Co", "Al", "Co", "Co", "Co", "Co", "Al", "Al", "Al", "Co", "Al", "Al", "Al", "O", "O", "O", "O", "Al", "Ga", "Ga", "Ga", "Ga", "O", "O", "O", "Ga", "O", "O", "Ga", "Ga", "O", "O", "O", "Ga", "O", "Ga", "Ga", "O", "O", "O", "Ga", "O", "O", "Ga", "O", "O", "O", "O", "O", "Ga", "O", "Ga", "Ga", "Ga", "Ga", "Ga", "Ga", "Ga", "O", "O", "O", "O", "O", "O", "Ga", "Ga", "Ga", "Ga", "O", "O", "O", "O", "O", "O", "Ga", "Ga", "Ga", "Ga", "O", "O", "O", "O", "O", "O", "Ga", "Ga", "Ga", "Ga", "O", "O", "O", "O", "O", "O", "Ga", "Ga", "Ga", "Ga", "O", "O", "O", "O", "O", "O", "Ga", "Ga", "Ga", "Ga", "O", "O", "O", "O", "O", "O", "Ga", "Ga", "Ga", "Ga", "O", "O", "O", "O", "O", "O", "Ga", "Ga", "Ga", "Ga", "O", "O", "O", "O", "O", "O", "Ga", "Ga", "Ga", "Ga", "O", "O", "O", "O", "O", "O", "Ga", "Ga", "Ga", "O", "Ga", "O", "O", "O", "O", "O", "O", "O", "O", "O", "Ga", "Ga", "O", "Ga", "Ga", "O", "Ga", "O", "O", "O", "O", "Ga", "Ga", "Ga", "O", "O", "O", "Al", "Al", "Al", "Al", "Al", "Al", "Co", "Co", "Co", "Al", "Al", "Al", "Co", "Co", "Co", "Co", "Co", "Al", "Co", "Al", "Al", "Al", "Al", "Al", "Al", "Al", "Al", "Co", "Co", "Co", "Co", "Co", "Co", "Al", "Al", "Al", "Al", "Al", "Al", "Co", "Co", "Co", "Co", "Co", "Co", "Al", "Al", "Al", "Al", "Al", "Al", "Co", "Co", "Co", "Co", "Co", "Co"], "cartesian_positions_angstrom": [[5.842, 7.984, -16.354], [2.937, 7.981, -16.349], [7.291, 9.964, -16.323], [4.404, 9.998, -16.29], [2.992, 0.015, -16.237], [5.836, 0.016, -16.24], [2.946, 4.019, -16.168], [1.505, 1.994, -16.176], [4.419, 2.057, -16.169], [5.855, 4.018, -16.147], [4.384, 5.976, -16.168], [1.487, 5.952, -16.148], [7.277, 8.064, -14.511], [4.398, 8.016, -14.464], [2.986, 1.882, -14.301], [5.866, 1.862, -14.252], [2.956, 9.908, -14.34], [1.512, 0.021, -14.248], [5.863, 9.937, -14.256], [5.818, 6.223, -14.154], [2.912, 6.271, -14.104], [2.894, 3.079, -12.93], [6.034, 2.784, -12.652], [5.821, 5.284, -12.485], [2.671, 5.596, -12.363], [1.533, 4.135, -12.343], [4.473, 3.76, -12.337], [4.486, 8.647, -12.327], [3.034, 11.708, -12.312], [5.77, 11.858, -12.314], [5.949, 9.955, -12.065], [3.016, 9.853, -11.815], [4.397, 0.164, -11.036], [2.6, 6.728, -10.822], [1.49, 0.21, -10.804], [4.359, 7.428, -10.825], [7.293, 9.727, -10.707], [5.296, 5.758, -10.683], [6.999, 7.837, -10.59], [1.568, 3.845, -10.593], [4.36, 4.157, -10.548], [1.328, 2.042, -10.34], [5.815, 9.823, -9.297], [4.337, 0.931, -9.273], [4.278, 10.862, -9.251], [2.621, 10.085, -9.176], [2.842, 2.041, -9.179], [2.868, 5.939, -9.165], [3.005, 4.035, -9.095], [5.879, 1.89, -9.034], [5.927, 6.01, -9.024], [5.804, 7.911, -8.954], [4.376, 11.835, -7.674], [4.248, 0.042, -7.659], [1.575, 3.822, -7.652], [4.494, 7.961, -7.595], [4.188, 3.989, -7.595], [2.921, 7.014, -7.64], [7.181, 8.08, -7.606], [5.815, 4.819, -7.602], [7.381, 10.057, -7.539], [1.343, 1.848, -7.496], [4.371, 10.838, -6.082], [4.329, 1.053, -6.086], [2.988, 4.072, -6.04], [5.713, 7.829, -6.015], [2.762, 9.964, -6.078], [5.927, 1.948, -6.072], [5.945, 9.84, -6.128], [2.752, 2.049, -6.108], [2.842, 6.005, -6.115], [5.858, 5.898, -6.11], [5.802, 4.873, -4.557], [2.89, 7.029, -4.557], [7.328, 10.013, -4.557], [1.364, 1.888, -4.557], [4.192, 3.996, -4.557], [4.5, 7.906, -4.557], [1.58, 3.888, -4.557], [7.111, 8.013, -4.557], [4.309, 0.045, -4.557], [4.382, 11.857, -4.557], [4.339, 10.824, -3.038], [4.352, 1.078, -3.038], [2.982, 4.062, -3.038], [5.709, 7.839, -3.038], [2.729, 9.947, -3.038], [5.962, 1.955, -3.038], [5.926, 9.839, -3.038], [2.766, 2.062, -3.038], [2.847, 5.996, -3.038], [5.844, 5.906, -3.038], [5.802, 4.873, -1.519], [2.89, 7.029, -1.519], [7.328, 10.013, -1.519], [1.364, 1.888, -1.519], [4.192, 3.996, -1.519], [4.5, 7.906, -1.519], [1.58, 3.888, -1.519], [7.111, 8.013, -1.519], [4.309, 0.045, -1.519], [4.382, 11.857, -1.519], [4.339, 10.824, 0.0], [4.352, 1.078, 0.0], [2.982, 4.062, 0.0], [5.709, 7.839, 0.0], [2.729, 9.947, 0.0], [5.962, 1.955, 0.0], [5.926, 9.839, 0.0], [2.766, 2.062, 0.0], [2.847, 5.996, 0.0], [5.844, 5.906, 0.0], [5.802, 4.873, 1.519], [2.89, 7.029, 1.519], [7.328, 10.013, 1.519], [1.364, 1.888, 1.519], [4.192, 3.996, 1.519], [4.5, 7.906, 1.519], [1.58, 3.888, 1.519], [7.111, 8.013, 1.519], [4.309, 0.045, 1.519], [4.382, 11.857, 1.519], [4.339, 10.824, 3.038], [4.352, 1.078, 3.038], [2.982, 4.062, 3.038], [5.709, 7.839, 3.038], [2.729, 9.947, 3.038], [5.962, 1.955, 3.038], [5.926, 9.839, 3.038], [2.766, 2.062, 3.038], [2.847, 5.996, 3.038], [5.844, 5.906, 3.038], [5.802, 4.873, 4.557], [2.89, 7.029, 4.557], [7.328, 10.013, 4.557], [1.364, 1.888, 4.557], [4.192, 3.996, 4.557], [4.5, 7.906, 4.557], [1.58, 3.888, 4.557], [7.111, 8.013, 4.557], [4.309, 0.045, 4.557], [4.382, 11.857, 4.557], [4.335, 10.83, 6.088], [4.35, 1.055, 6.098], [2.992, 4.072, 6.069], [5.701, 7.842, 6.067], [2.715, 9.968, 6.111], [5.95, 1.944, 6.055], [5.922, 9.846, 6.1], [2.768, 2.044, 6.072], [2.85, 6.006, 6.089], [5.856, 5.911, 6.085], [1.387, 1.864, 7.499], [7.299, 10.06, 7.599], [5.841, 4.825, 7.568], [1.619, 3.864, 7.582], [2.88, 7.046, 7.597], [4.239, 3.937, 7.576], [4.477, 7.953, 7.6], [7.12, 8.056, 7.638], [4.362, 11.826, 7.649], [4.271, 0.078, 7.675], [5.972, 1.975, 8.98], [5.842, 5.938, 9.049], [2.91, 5.895, 9.056], [2.797, 2.055, 9.097], [5.688, 7.848, 9.101], [3.095, 3.999, 9.12], [5.858, 9.853, 9.144], [4.276, 10.828, 9.213], [4.388, 1.094, 9.232], [2.587, 10.148, 9.247], [1.355, 1.905, 10.379], [7.235, 7.931, 10.505], [4.393, 8.015, 10.56], [1.571, 3.843, 10.571], [4.392, 3.85, 10.618], [7.129, 9.894, 10.64], [2.963, 6.749, 10.648], [5.886, 5.104, 10.652], [1.536, 0.017, 10.697], [4.55, 0.708, 10.988], [1.602, 1.978, 12.3], [4.574, 7.888, 12.377], [7.244, 7.821, 12.426], [4.355, 4.096, 12.423], [1.629, 3.9, 12.452], [1.715, 0.05, 12.474], [7.449, 11.822, 12.518], [6.098, 9.917, 12.784], [2.981, 6.0, 12.824], [5.922, 5.857, 12.824], [1.57, 1.968, 14.366], [4.43, 9.9, 14.474], [4.485, 1.971, 14.493], [3.024, 11.895, 14.516], [3.036, 3.952, 14.537], [5.916, 7.934, 14.559], [5.94, 11.866, 14.542], [3.032, 7.915, 14.579], [7.46, 9.876, 14.574], [5.907, 3.932, 14.563], [4.472, 5.948, 14.656], [1.558, 5.932, 14.669], [7.377, 11.881, 16.52], [4.478, 11.878, 16.506], [1.574, 3.932, 16.512], [7.378, 7.929, 16.552], [4.479, 3.934, 16.525], [4.478, 7.934, 16.547], [5.946, 1.955, 16.51], [3.026, 1.957, 16.497], [3.024, 5.935, 16.601], [3.038, 9.902, 16.555], [5.925, 5.939, 16.601], [5.927, 9.899, 16.566], [4.486, 1.955, 18.475], [1.581, 1.955, 18.479], [1.575, 5.938, 18.541], [7.378, 9.902, 18.539], [4.478, 5.938, 18.542], [4.477, 9.901, 18.545], [5.936, 3.947, 18.504], [3.028, 3.942, 18.501], [3.027, 7.924, 18.547], [3.021, 11.873, 18.52], [5.93, 7.922, 18.55], [5.922, 11.88, 18.521], [4.48, 3.953, 20.466], [1.582, 3.953, 20.472], [7.384, 7.919, 20.536], [7.372, 11.868, 20.531], [4.478, 7.918, 20.539], [4.465, 11.868, 20.53], [5.934, 5.941, 20.509], [3.03, 5.934, 20.492], [3.019, 9.888, 20.546], [5.937, 1.954, 20.442], [5.928, 9.899, 20.539], [3.033, 1.964, 20.444]]}, "structure_relaxed_in_r2scan": {"lattice_angstrom": [[5.808, 0.0, 0.0], [2.884, 11.902, 0.0], [1.506, 5.88, 38.713]], "species": ["Al", "Al", "Co", "Co", "Al", "Al", "Al", "Co", "Co", "Al", "Co", "Co", "Co", "Co", "Al", "Al", "Al", "Co", "Al", "Al", "Al", "O", "O", "O", "O", "Al", "Ga", "Ga", "Ga", "Ga", "O", "O", "O", "Ga", "O", "O", "Ga", "Ga", "O", "O", "O", "Ga", "O", "Ga", "Ga", "O", "O", "O", "Ga", "O", "O", "Ga", "O", "O", "O", "O", "O", "Ga", "O", "Ga", "Ga", "Ga", "Ga", "Ga", "Ga", "Ga", "O", "O", "O", "O", "O", "O", "Ga", "Ga", "Ga", "Ga", "O", "O", "O", "O", "O", "O", "Ga", "Ga", "Ga", "Ga", "O", "O", "O", "O", "O", "O", "Ga", "Ga", "Ga", "Ga", "O", "O", "O", "O", "O", "O", "Ga", "Ga", "Ga", "Ga", "O", "O", "O", "O", "O", "O", "Ga", "Ga", "Ga", "Ga", "O", "O", "O", "O", "O", "O", "Ga", "Ga", "Ga", "Ga", "O", "O", "O", "O", "O", "O", "Ga", "Ga", "Ga", "Ga", "O", "O", "O", "O", "O", "O", "Ga", "Ga", "Ga", "Ga", "O", "O", "O", "O", "O", "O", "Ga", "Ga", "Ga", "O", "Ga", "O", "O", "O", "O", "O", "O", "O", "O", "O", "Ga", "Ga", "O", "Ga", "Ga", "O", "Ga", "O", "O", "O", "O", "Ga", "Ga", "Ga", "O", "O", "O", "Al", "Al", "Al", "Al", "Al", "Al", "Co", "Co", "Co", "Al", "Al", "Al", "Co", "Co", "Co", "Co", "Co", "Al", "Co", "Al", "Al", "Al", "Al", "Al", "Al", "Al", "Al", "Co", "Co", "Co", "Co", "Co", "Co", "Al", "Al", "Al", "Al", "Al", "Al", "Co", "Co", "Co", "Co", "Co", "Co", "Al", "Al", "Al", "Al", "Al", "Al", "Co", "Co", "Co", "Co", "Co", "Co"], "cartesian_positions_angstrom": [[5.857, 7.993, -16.362], [2.941, 7.99, -16.355], [7.306, 9.985, -16.378], [4.41, 10.007, -16.345], [3.006, 0.04, -16.264], [5.85, 0.039, -16.262], [2.953, 4.032, -16.18], [1.521, 2.014, -16.206], [4.434, 2.08, -16.174], [5.87, 4.029, -16.162], [4.391, 5.978, -16.17], [1.497, 5.967, -16.145], [7.286, 8.102, -14.494], [4.41, 8.059, -14.463], [2.985, 1.895, -14.326], [5.902, 1.873, -14.287], [2.961, 9.936, -14.432], [1.535, 0.009, -14.248], [5.861, 9.959, -14.396], [5.82, 6.253, -14.182], [2.929, 6.303, -14.126], [2.914, 3.089, -12.94], [6.054, 2.794, -12.681], [5.829, 5.278, -12.499], [2.687, 5.606, -12.367], [1.554, 4.137, -12.342], [4.495, 3.757, -12.348], [4.538, 8.688, -12.324], [3.094, 11.645, -12.321], [5.794, 11.798, -12.323], [5.948, 9.952, -11.864], [3.122, 9.855, -11.634], [4.425, 0.182, -11.026], [2.652, 6.729, -10.825], [1.511, 0.213, -10.763], [4.418, 7.421, -10.789], [7.347, 9.713, -10.644], [5.344, 5.748, -10.701], [7.061, 7.835, -10.508], [1.581, 3.851, -10.587], [4.374, 4.161, -10.554], [1.32, 2.037, -10.356], [5.841, 9.82, -9.153], [4.341, 0.956, -9.291], [4.286, 10.854, -9.272], [2.646, 10.046, -9.092], [2.826, 2.054, -9.142], [2.868, 5.933, -9.151], [3.02, 4.035, -9.123], [5.882, 1.923, -9.02], [5.916, 5.993, -9.012], [5.777, 7.893, -8.966], [4.365, 11.841, -7.671], [4.252, 0.059, -7.662], [1.583, 3.835, -7.609], [4.479, 7.928, -7.573], [4.187, 3.99, -7.589], [2.892, 7.005, -7.641], [7.144, 8.052, -7.555], [5.814, 4.817, -7.606], [7.329, 10.058, -7.548], [1.348, 1.853, -7.513], [4.348, 10.845, -6.104], [4.333, 1.053, -6.103], [2.985, 4.069, -6.066], [5.709, 7.826, -6.042], [2.732, 9.985, -6.068], [5.938, 1.937, -6.057], [5.926, 9.849, -6.087], [2.753, 2.046, -6.079], [2.842, 6.0, -6.097], [5.848, 5.89, -6.094], [5.802, 4.873, -4.557], [2.89, 7.029, -4.557], [7.328, 10.013, -4.557], [1.364, 1.888, -4.557], [4.192, 3.996, -4.557], [4.5, 7.906, -4.557], [1.58, 3.888, -4.557], [7.111, 8.013, -4.557], [4.309, 0.045, -4.557], [4.382, 11.857, -4.557], [4.339, 10.824, -3.038], [4.352, 1.078, -3.038], [2.982, 4.062, -3.038], [5.709, 7.839, -3.038], [2.729, 9.947, -3.038], [5.962, 1.955, -3.038], [5.926, 9.839, -3.038], [2.766, 2.062, -3.038], [2.847, 5.996, -3.038], [5.844, 5.906, -3.038], [5.802, 4.873, -1.519], [2.89, 7.029, -1.519], [7.328, 10.013, -1.519], [1.364, 1.888, -1.519], [4.192, 3.996, -1.519], [4.5, 7.906, -1.519], [1.58, 3.888, -1.519], [7.111, 8.013, -1.519], [4.309, 0.045, -1.519], [4.382, 11.857, -1.519], [4.339, 10.824, 0.0], [4.352, 1.078, 0.0], [2.982, 4.062, 0.0], [5.709, 7.839, 0.0], [2.729, 9.947, 0.0], [5.962, 1.955, 0.0], [5.926, 9.839, 0.0], [2.766, 2.062, 0.0], [2.847, 5.996, 0.0], [5.844, 5.906, 0.0], [5.802, 4.873, 1.519], [2.89, 7.029, 1.519], [7.328, 10.013, 1.519], [1.364, 1.888, 1.519], [4.192, 3.996, 1.519], [4.5, 7.906, 1.519], [1.58, 3.888, 1.519], [7.111, 8.013, 1.519], [4.309, 0.045, 1.519], [4.382, 11.857, 1.519], [4.339, 10.824, 3.038], [4.352, 1.078, 3.038], [2.982, 4.062, 3.038], [5.709, 7.839, 3.038], [2.729, 9.947, 3.038], [5.962, 1.955, 3.038], [5.926, 9.839, 3.038], [2.766, 2.062, 3.038], [2.847, 5.996, 3.038], [5.844, 5.906, 3.038], [5.802, 4.873, 4.557], [2.89, 7.029, 4.557], [7.328, 10.013, 4.557], [1.364, 1.888, 4.557], [4.192, 3.996, 4.557], [4.5, 7.906, 4.557], [1.58, 3.888, 4.557], [7.111, 8.013, 4.557], [4.309, 0.045, 4.557], [4.382, 11.857, 4.557], [4.339, 10.832, 6.1], [4.353, 1.05, 6.115], [2.991, 4.068, 6.092], [5.706, 7.844, 6.094], [2.713, 9.984, 6.093], [5.958, 1.925, 6.042], [5.925, 9.852, 6.075], [2.771, 2.037, 6.048], [2.854, 6.003, 6.076], [5.846, 5.91, 6.074], [1.395, 1.868, 7.508], [7.308, 10.054, 7.608], [5.836, 4.829, 7.574], [1.612, 3.863, 7.546], [2.882, 7.033, 7.605], [4.236, 3.934, 7.571], [4.478, 7.945, 7.597], [7.12, 8.049, 7.602], [4.374, 11.829, 7.642], [4.276, 0.077, 7.679], [5.973, 1.966, 8.961], [5.842, 5.946, 9.032], [2.912, 5.876, 9.038], [2.785, 2.047, 9.082], [5.682, 7.851, 9.13], [3.109, 3.987, 9.155], [5.877, 9.852, 9.123], [4.299, 10.837, 9.221], [4.386, 1.099, 9.251], [2.618, 10.136, 9.216], [1.327, 1.914, 10.393], [7.249, 7.919, 10.475], [4.386, 8.007, 10.567], [1.567, 3.839, 10.554], [4.407, 3.852, 10.611], [7.172, 9.874, 10.635], [2.961, 6.709, 10.657], [5.891, 5.139, 10.66], [1.558, 0.023, 10.704], [4.609, 0.795, 11.012], [1.593, 2.0, 12.31], [4.579, 7.823, 12.389], [7.223, 7.799, 12.421], [4.356, 4.121, 12.426], [1.626, 3.943, 12.45], [1.683, 0.074, 12.497], [7.408, 11.838, 12.507], [6.098, 9.916, 12.756], [2.97, 5.997, 12.828], [5.926, 5.844, 12.826], [1.564, 1.983, 14.338], [4.435, 9.9, 14.461], [4.476, 1.972, 14.465], [3.013, 11.896, 14.487], [3.032, 3.948, 14.517], [5.902, 7.938, 14.546], [5.926, 11.888, 14.516], [3.022, 7.931, 14.553], [7.445, 9.881, 14.556], [5.896, 3.918, 14.545], [4.466, 5.952, 14.629], [1.548, 5.938, 14.649], [7.368, 11.881, 16.486], [4.469, 11.881, 16.468], [1.566, 3.933, 16.473], [7.374, 7.935, 16.517], [4.472, 3.938, 16.489], [4.468, 7.938, 16.515], [5.938, 1.951, 16.476], [3.019, 1.956, 16.462], [3.018, 5.938, 16.579], [3.031, 9.909, 16.536], [5.92, 5.95, 16.58], [5.916, 9.901, 16.542], [4.48, 1.955, 18.439], [1.575, 1.954, 18.442], [1.571, 5.943, 18.505], [7.37, 9.905, 18.509], [4.47, 5.944, 18.506], [4.474, 9.905, 18.515], [5.929, 3.949, 18.468], [3.022, 3.941, 18.466], [3.021, 7.934, 18.528], [3.014, 11.871, 18.499], [5.924, 7.928, 18.535], [5.915, 11.881, 18.501], [4.477, 3.951, 20.413], [1.575, 3.95, 20.417], [7.376, 7.922, 20.505], [7.366, 11.873, 20.504], [4.478, 7.922, 20.506], [4.459, 11.873, 20.502], [5.93, 5.942, 20.474], [3.024, 5.939, 20.47], [3.014, 9.895, 20.535], [5.93, 1.947, 20.412], [5.922, 9.906, 20.53], [3.025, 1.962, 20.421]]}}, {"contact_face": "(100)", "contact_strains_percent": [5.4, 2.8], "area_angstrom2": 69.1, "formula": "Al40Co32Ga60O91", "electron_barrier_eV": 0.07, "hole_barrier_eV": 4.11, "interface_energy_J_per_m2": 1.01, "k_mesh": [6, 2, 1], "largest_force_eV_per_angstrom": 0.066, "relaxation_settled": true, "thickest_mixed_layer_angstrom": 0.0, "contact_atoms": 72, "contact_atoms_over_3.6_angstrom_from_the_semiconductors": 49, "structure_from_the_learned_potential": {"lattice_angstrom": [[5.808, 0.0, 0.0], [2.884, 11.902, 0.0], [-2.708, -3.028, 36.344]], "species": ["Al", "Al", "Al", "Al", "Al", "Al", "Al", "Al", "Co", "Co", "Co", "Co", "Co", "Co", "Co", "Co", "Al", "Al", "Al", "Al", "Al", "Al", "Al", "Al", "O", "O", "Ga", "O", "O", "Ga", "O", "O", "O", "Ga", "Ga", "Ga", "O", "Ga", "Ga", "O", "O", "O", "Ga", "O", "O", "O", "O", "O", "O", "O", "Ga", "Ga", "O", "Ga", "Ga", "Ga", "Ga", "Ga", "Ga", "O", "O", "O", "O", "O", "O", "Ga", "Ga", "Ga", "Ga", "O", "O", "O", "O", "O", "O", "Ga", "Ga", "Ga", "Ga", "O", "O", "O", "O", "O", "O", "Ga", "Ga", "Ga", "Ga", "O", "O", "O", "O", "O", "O", "Ga", "Ga", "Ga", "Ga", "O", "O", "O", "O", "O", "O", "Ga", "Ga", "Ga", "Ga", "O", "O", "O", "O", "O", "O", "Ga", "Ga", "Ga", "Ga", "O", "O", "O", "O", "O", "O", "Ga", "Ga", "Ga", "Ga", "O", "O", "O", "O", "O", "O", "Ga", "Ga", "Ga", "Ga", "O", "O", "O", "O", "O", "O", "Ga", "Ga", "Ga", "Ga", "O", "O", "O", "O", "O", "O", "O", "O", "O", "O", "Ga", "Ga", "Ga", "Ga", "O", "O", "Ga", "Ga", "O", "O", "O", "O", "Ga", "Ga", "O", "O", "Al", "Al", "Al", "Al", "Al", "Al", "Al", "Al", "Co", "Co", "Co", "Co", "Co", "Co", "Co", "Co", "Al", "Al", "Al", "Al", "Al", "Al", "Al", "Al", "Co", "Co", "Co", "Co", "Co", "Co", "Co", "Co", "Al", "Al", "Al", "Al", "Al", "Al", "Al", "Al", "Co", "Co", "Co", "Co", "Co", "Co", "Co", "Co"], "cartesian_positions_angstrom": [[4.18, 5.993, -15.507], [7.065, 5.99, -15.496], [1.268, 2.996, -15.455], [4.184, 2.986, -15.429], [7.071, 9.016, -15.407], [4.164, 9.028, -15.375], [1.281, 0.07, -15.342], [4.183, 0.071, -15.34], [2.719, 7.459, -14.136], [2.736, 4.491, -14.141], [5.605, 4.479, -14.099], [5.604, 7.493, -14.083], [2.697, 10.51, -13.96], [2.735, 1.592, -13.879], [5.63, 10.426, -13.852], [5.638, 1.589, -13.849], [4.146, 5.989, -12.82], [7.104, 5.976, -12.799], [1.31, 3.179, -12.737], [7.068, 8.741, -12.64], [1.336, 0.016, -12.582], [4.153, 0.185, -12.547], [4.124, 3.174, -12.521], [4.255, 8.84, -12.394], [2.696, 9.813, -12.001], [1.295, 3.582, -10.935], [5.714, 4.998, -10.843], [7.077, 8.167, -10.738], [1.375, 0.032, -10.736], [2.791, 6.876, -10.769], [7.15, 11.885, -10.727], [4.226, 3.768, -10.733], [4.288, 8.104, -10.677], [7.458, 10.041, -10.358], [1.279, 1.839, -10.326], [5.616, 7.853, -9.24], [5.775, 5.905, -9.221], [4.292, 0.998, -9.158], [4.386, 10.889, -9.157], [2.762, 2.061, -9.151], [5.924, 9.875, -9.149], [2.826, 5.932, -9.17], [3.114, 4.036, -9.125], [5.858, 1.911, -8.977], [2.808, 10.005, -8.959], [1.589, 3.873, -7.701], [7.105, 8.015, -7.694], [4.498, 7.885, -7.664], [4.407, 11.896, -7.613], [4.266, 0.022, -7.604], [5.835, 4.904, -7.659], [2.875, 7.022, -7.647], [4.233, 3.985, -7.61], [7.32, 9.986, -7.492], [1.328, 1.915, -7.476], [4.344, 10.834, -6.077], [4.326, 1.07, -6.07], [3.003, 4.092, -6.055], [5.687, 7.812, -6.082], [2.75, 9.931, -6.059], [5.92, 1.978, -6.045], [5.913, 9.818, -6.106], [2.758, 2.086, -6.101], [2.849, 6.007, -6.114], [5.861, 5.892, -6.115], [5.802, 4.873, -4.557], [2.89, 7.029, -4.557], [7.328, 10.013, -4.557], [1.364, 1.888, -4.557], [4.192, 3.996, -4.557], [4.5, 7.906, -4.557], [1.58, 3.888, -4.557], [7.111, 8.013, -4.557], [4.309, 0.045, -4.557], [4.382, 11.857, -4.557], [4.339, 10.824, -3.038], [4.352, 1.078, -3.038], [2.982, 4.062, -3.038], [5.709, 7.839, -3.038], [2.729, 9.947, -3.038], [5.962, 1.955, -3.038], [5.926, 9.839, -3.038], [2.766, 2.062, -3.038], [2.847, 5.996, -3.038], [5.844, 5.906, -3.038], [5.802, 4.873, -1.519], [2.89, 7.029, -1.519], [7.328, 10.013, -1.519], [1.364, 1.888, -1.519], [4.192, 3.996, -1.519], [4.5, 7.906, -1.519], [1.58, 3.888, -1.519], [7.111, 8.013, -1.519], [4.309, 0.045, -1.519], [4.382, 11.857, -1.519], [4.339, 10.824, 0.0], [4.352, 1.078, 0.0], [2.982, 4.062, 0.0], [5.709, 7.839, 0.0], [2.729, 9.947, 0.0], [5.962, 1.955, 0.0], [5.926, 9.839, 0.0], [2.766, 2.062, 0.0], [2.847, 5.996, 0.0], [5.844, 5.906, 0.0], [5.802, 4.873, 1.519], [2.89, 7.029, 1.519], [7.328, 10.013, 1.519], [1.364, 1.888, 1.519], [4.192, 3.996, 1.519], [4.5, 7.906, 1.519], [1.58, 3.888, 1.519], [7.111, 8.013, 1.519], [4.309, 0.045, 1.519], [4.382, 11.857, 1.519], [4.339, 10.824, 3.038], [4.352, 1.078, 3.038], [2.982, 4.062, 3.038], [5.709, 7.839, 3.038], [2.729, 9.947, 3.038], [5.962, 1.955, 3.038], [5.926, 9.839, 3.038], [2.766, 2.062, 3.038], [2.847, 5.996, 3.038], [5.844, 5.906, 3.038], [5.802, 4.873, 4.557], [2.89, 7.029, 4.557], [7.328, 10.013, 4.557], [1.364, 1.888, 4.557], [4.192, 3.996, 4.557], [4.5, 7.906, 4.557], [1.58, 3.888, 4.557], [7.111, 8.013, 4.557], [4.309, 0.045, 4.557], [4.382, 11.857, 4.557], [4.352, 10.829, 6.066], [4.341, 1.074, 6.068], [3.005, 4.089, 6.072], [5.687, 7.811, 6.066], [2.757, 9.924, 6.056], [5.937, 1.978, 6.06], [5.923, 9.815, 6.104], [2.77, 2.087, 6.109], [2.843, 6.006, 6.114], [5.851, 5.894, 6.116], [7.338, 9.988, 7.488], [1.356, 1.916, 7.498], [5.826, 4.895, 7.656], [2.86, 7.002, 7.654], [4.466, 7.906, 7.632], [4.419, 11.883, 7.597], [4.217, 3.999, 7.647], [4.283, 0.023, 7.602], [1.591, 3.888, 7.703], [7.098, 8.014, 7.698], [2.798, 9.991, 8.982], [5.905, 1.904, 8.999], [5.929, 9.846, 9.132], [2.766, 2.055, 9.155], [4.381, 10.871, 9.128], [4.314, 1.037, 9.134], [5.593, 7.869, 9.165], [3.091, 4.037, 9.19], [5.818, 5.951, 9.199], [2.88, 5.963, 9.204], [7.4, 10.075, 10.358], [1.289, 1.829, 10.392], [4.361, 11.885, 10.688], [4.354, 0.004, 10.689], [4.378, 8.185, 10.701], [4.346, 3.741, 10.705], [5.794, 5.019, 10.811], [2.931, 6.905, 10.811], [1.448, 3.673, 10.832], [7.285, 8.263, 10.858], [4.433, 8.783, 12.484], [4.298, 3.132, 12.479], [4.369, 11.813, 12.508], [4.362, 0.085, 12.509], [1.511, 3.184, 12.662], [7.227, 8.74, 12.679], [7.265, 5.961, 12.78], [4.358, 5.962, 12.795], [5.834, 1.536, 13.77], [2.899, 10.373, 13.791], [2.919, 1.523, 13.82], [5.811, 10.382, 13.829], [5.802, 4.441, 14.065], [2.925, 7.478, 14.08], [2.924, 4.466, 14.098], [5.802, 7.452, 14.107], [1.465, 0.001, 15.284], [4.38, 0.001, 15.285], [4.358, 8.981, 15.382], [4.371, 2.93, 15.365], [1.462, 2.941, 15.389], [7.265, 8.971, 15.408], [7.267, 5.963, 15.471], [4.364, 5.963, 15.48], [2.921, 1.459, 16.719], [5.823, 1.46, 16.719], [5.816, 4.454, 16.803], [5.812, 7.473, 16.833], [5.807, 10.434, 16.741], [2.915, 4.458, 16.808], [2.91, 7.476, 16.826], [2.906, 10.433, 16.741], [4.353, 11.889, 18.12], [7.258, 11.889, 18.118], [4.367, 2.961, 18.129], [4.365, 5.976, 18.19], [4.358, 8.949, 18.179], [1.464, 2.962, 18.128], [7.265, 5.977, 18.191], [7.263, 8.95, 18.182], [2.917, 1.461, 19.481], [5.824, 1.459, 19.481], [5.818, 4.476, 19.515], [5.814, 7.481, 19.599], [5.808, 10.411, 19.551], [2.911, 4.481, 19.521], [2.908, 7.47, 19.589], [2.907, 10.404, 19.56]]}, "structure_relaxed_in_r2scan": {"lattice_angstrom": [[5.808, 0.0, 0.0], [2.884, 11.902, 0.0], [-2.706, -3.039, 36.232]], "species": ["Al", "Al", "Al", "Al", "Al", "Al", "Al", "Al", "Co", "Co", "Co", "Co", "Co", "Co", "Co", "Co", "Al", "Al", "Al", "Al", "Al", "Al", "Al", "Al", "O", "O", "Ga", "O", "O", "Ga", "O", "O", "O", "Ga", "Ga", "Ga", "O", "Ga", "Ga", "O", "O", "O", "Ga", "O", "O", "O", "O", "O", "O", "O", "Ga", "Ga", "O", "Ga", "Ga", "Ga", "Ga", "Ga", "Ga", "O", "O", "O", "O", "O", "O", "Ga", "Ga", "Ga", "Ga", "O", "O", "O", "O", "O", "O", "Ga", "Ga", "Ga", "Ga", "O", "O", "O", "O", "O", "O", "Ga", "Ga", "Ga", "Ga", "O", "O", "O", "O", "O", "O", "Ga", "Ga", "Ga", "Ga", "O", "O", "O", "O", "O", "O", "Ga", "Ga", "Ga", "Ga", "O", "O", "O", "O", "O", "O", "Ga", "Ga", "Ga", "Ga", "O", "O", "O", "O", "O", "O", "Ga", "Ga", "Ga", "Ga", "O", "O", "O", "O", "O", "O", "Ga", "Ga", "Ga", "Ga", "O", "O", "O", "O", "O", "O", "Ga", "Ga", "Ga", "Ga", "O", "O", "O", "O", "O", "O", "O", "O", "O", "O", "Ga", "Ga", "Ga", "Ga", "O", "O", "Ga", "Ga", "O", "O", "O", "O", "Ga", "Ga", "O", "O", "Al", "Al", "Al", "Al", "Al", "Al", "Al", "Al", "Co", "Co", "Co", "Co", "Co", "Co", "Co", "Co", "Al", "Al", "Al", "Al", "Al", "Al", "Al", "Al", "Co", "Co", "Co", "Co", "Co", "Co", "Co", "Co", "Al", "Al", "Al", "Al", "Al", "Al", "Al", "Al", "Co", "Co", "Co", "Co", "Co", "Co", "Co", "Co"], "cartesian_positions_angstrom": [[4.172, 6.004, -15.486], [7.063, 6.001, -15.479], [1.268, 3.015, -15.413], [4.185, 3.003, -15.392], [7.061, 9.006, -15.368], [4.162, 9.018, -15.333], [1.286, 0.088, -15.297], [4.177, 0.09, -15.294], [2.705, 7.473, -14.097], [2.732, 4.504, -14.118], [5.598, 4.491, -14.072], [5.591, 7.477, -14.061], [2.692, 10.526, -13.936], [2.743, 1.623, -13.845], [5.63, 10.431, -13.827], [5.649, 1.612, -13.802], [4.125, 6.001, -12.834], [7.08, 5.995, -12.827], [1.333, 3.214, -12.695], [7.058, 8.733, -12.635], [1.351, 0.031, -12.57], [4.15, 0.201, -12.531], [4.152, 3.199, -12.51], [4.233, 8.831, -12.403], [2.668, 9.828, -11.998], [1.372, 3.591, -10.865], [5.773, 5.05, -10.844], [7.076, 8.168, -10.689], [1.372, 0.008, -10.717], [2.816, 6.833, -10.788], [7.14, 11.877, -10.708], [4.296, 3.739, -10.707], [4.261, 8.162, -10.641], [7.466, 10.034, -10.356], [1.279, 1.826, -10.355], [5.601, 7.866, -9.273], [5.762, 5.931, -9.178], [4.294, 1.004, -9.166], [4.389, 10.872, -9.161], [2.75, 2.05, -9.114], [5.938, 9.875, -9.092], [2.81, 5.911, -9.143], [3.129, 4.023, -9.185], [5.87, 1.899, -8.978], [2.803, 10.01, -8.938], [1.583, 3.873, -7.64], [7.114, 8.014, -7.618], [4.496, 7.887, -7.651], [4.406, 11.888, -7.607], [4.271, 0.028, -7.598], [5.827, 4.902, -7.656], [2.878, 7.008, -7.648], [4.222, 3.984, -7.615], [7.318, 9.987, -7.5], [1.335, 1.913, -7.5], [4.344, 10.839, -6.089], [4.332, 1.068, -6.083], [2.996, 4.084, -6.093], [5.695, 7.813, -6.114], [2.743, 9.954, -6.04], [5.934, 1.956, -6.035], [5.915, 9.829, -6.073], [2.759, 2.075, -6.074], [2.855, 6.002, -6.094], [5.848, 5.89, -6.097], [5.802, 4.873, -4.557], [2.89, 7.029, -4.557], [7.328, 10.013, -4.557], [1.364, 1.888, -4.557], [4.192, 3.996, -4.557], [4.5, 7.906, -4.557], [1.58, 3.888, -4.557], [7.111, 8.013, -4.557], [4.309, 0.045, -4.557], [4.382, 11.857, -4.557], [4.339, 10.824, -3.038], [4.352, 1.078, -3.038], [2.982, 4.062, -3.038], [5.709, 7.839, -3.038], [2.729, 9.947, -3.038], [5.962, 1.955, -3.038], [5.926, 9.839, -3.038], [2.766, 2.062, -3.038], [2.847, 5.996, -3.038], [5.844, 5.906, -3.038], [5.802, 4.873, -1.519], [2.89, 7.029, -1.519], [7.328, 10.013, -1.519], [1.364, 1.888, -1.519], [4.192, 3.996, -1.519], [4.5, 7.906, -1.519], [1.58, 3.888, -1.519], [7.111, 8.013, -1.519], [4.309, 0.045, -1.519], [4.382, 11.857, -1.519], [4.339, 10.824, 0.0], [4.352, 1.078, 0.0], [2.982, 4.062, 0.0], [5.709, 7.839, 0.0], [2.729, 9.947, 0.0], [5.962, 1.955, 0.0], [5.926, 9.839, 0.0], [2.766, 2.062, 0.0], [2.847, 5.996, 0.0], [5.844, 5.906, 0.0], [5.802, 4.873, 1.519], [2.89, 7.029, 1.519], [7.328, 10.013, 1.519], [1.364, 1.888, 1.519], [4.192, 3.996, 1.519], [4.5, 7.906, 1.519], [1.58, 3.888, 1.519], [7.111, 8.013, 1.519], [4.309, 0.045, 1.519], [4.382, 11.857, 1.519], [4.339, 10.824, 3.038], [4.352, 1.078, 3.038], [2.982, 4.062, 3.038], [5.709, 7.839, 3.038], [2.729, 9.947, 3.038], [5.962, 1.955, 3.038], [5.926, 9.839, 3.038], [2.766, 2.062, 3.038], [2.847, 5.996, 3.038], [5.844, 5.906, 3.038], [5.802, 4.873, 4.557], [2.89, 7.029, 4.557], [7.328, 10.013, 4.557], [1.364, 1.888, 4.557], [4.192, 3.996, 4.557], [4.5, 7.906, 4.557], [1.58, 3.888, 4.557], [7.111, 8.013, 4.557], [4.309, 0.045, 4.557], [4.382, 11.857, 4.557], [4.351, 10.831, 6.08], [4.343, 1.072, 6.08], [2.998, 4.086, 6.11], [5.695, 7.814, 6.105], [2.749, 9.946, 6.042], [5.947, 1.956, 6.047], [5.926, 9.825, 6.076], [2.768, 2.078, 6.079], [2.851, 6.007, 6.098], [5.839, 5.894, 6.099], [7.338, 9.99, 7.509], [1.358, 1.913, 7.518], [5.815, 4.9, 7.66], [2.874, 7.0, 7.657], [4.482, 7.907, 7.64], [4.413, 11.874, 7.592], [4.206, 3.997, 7.648], [4.284, 0.029, 7.594], [1.58, 3.888, 7.637], [7.111, 8.014, 7.634], [2.792, 10.0, 8.979], [5.909, 1.895, 8.992], [5.952, 9.855, 9.095], [2.744, 2.043, 9.106], [4.388, 10.853, 9.132], [4.308, 1.051, 9.134], [5.603, 7.883, 9.226], [3.084, 4.021, 9.243], [5.825, 5.973, 9.168], [2.878, 5.938, 9.171], [7.414, 10.079, 10.387], [1.277, 1.823, 10.412], [4.368, 11.876, 10.666], [4.343, 0.015, 10.664], [4.337, 8.232, 10.676], [4.379, 3.686, 10.673], [5.79, 5.063, 10.822], [2.925, 6.852, 10.821], [1.487, 3.682, 10.762], [7.234, 8.243, 10.786], [4.409, 8.771, 12.477], [4.316, 3.141, 12.468], [4.367, 11.812, 12.493], [4.36, 0.086, 12.493], [1.525, 3.212, 12.626], [7.208, 8.713, 12.64], [7.268, 5.961, 12.808], [4.36, 5.962, 12.804], [5.844, 1.555, 13.724], [2.887, 10.351, 13.747], [2.92, 1.54, 13.773], [5.806, 10.365, 13.785], [5.805, 4.451, 14.028], [2.922, 7.472, 14.047], [2.929, 4.484, 14.062], [5.799, 7.439, 14.076], [1.466, -0.001, 15.228], [4.377, 0.0, 15.227], [4.357, 8.974, 15.34], [4.371, 2.936, 15.314], [1.468, 2.949, 15.336], [7.26, 8.962, 15.362], [7.268, 5.963, 15.451], [4.363, 5.963, 15.453], [2.92, 1.454, 16.649], [5.825, 1.454, 16.643], [5.817, 4.451, 16.746], [5.812, 7.477, 16.785], [5.808, 10.436, 16.681], [2.915, 4.456, 16.751], [2.91, 7.48, 16.784], [2.904, 10.435, 16.676], [4.354, 11.889, 18.055], [7.258, 11.89, 18.051], [4.368, 2.958, 18.057], [4.365, 5.975, 18.139], [4.36, 8.948, 18.126], [1.464, 2.959, 18.058], [7.265, 5.976, 18.144], [7.262, 8.947, 18.128], [2.919, 1.456, 19.408], [5.824, 1.455, 19.406], [5.818, 4.47, 19.443], [5.813, 7.483, 19.544], [5.81, 10.412, 19.496], [2.912, 4.475, 19.449], [2.908, 7.475, 19.543], [2.906, 10.411, 19.497]]}}], "notes_on_the_results": {"notes": ["in cell 1 one or more of the contact's atoms have at least four O neighbours, as in their oxide, which the mixed layer's thickness can miss; the barrier is that of this reacted interface", "at electron barriers under 0.31 eV the Fermi level is inside r²SCAN's own conduction band, whose electrons may hold the barrier up", "the search could add or remove atoms at the chemical potentials given, as if from a reservoir, and the interface energy includes what that gained; had the two crystals been their only source, with pure elements left over, the same cells would give 1.71 J/m², or less if those elements reacted in turn", "the valence edge is the highest level on the k-mesh, without spin–orbit coupling, so the gap and the hole barrier may be a little over this method's converged values"]}, "run_times": ["structure search with the learned potential PET-MAD, 3 runs (223 to 240 atoms): 943 to 1,296 s each on 16 vCPUs (AMD EPYC).", "r²SCAN relaxation, 2 runs (223 to 240 atoms): 306 to 372 s each on 16 vCPUs (AMD EPYC).", "r²SCAN single point (240 atoms): 1,922 s on 16 vCPUs (Intel Xeon).", "r²SCAN single point (223 atoms): 266 s on 16 vCPUs (Intel Xeon)."]}